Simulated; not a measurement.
{"formula": "LiPaGeS4", "space_group": "Imma", "property": "band gap", "method": {"name": "HSE06, without phonons or spin–orbit coupling, but for the values that name the coupling", "program": "dft", "known_error": "In our three tests on gaps that end in an empty f level, HSE06 without spin–orbit coupling lay 0 to 1.1 eV above the measured optical gap."}, "notes": ["The change that spin–orbit coupling makes to the gap is from HSE06 made self-consistent with it.", "Coordinates of k are in the reciprocal axes of the conventional cell.", "The remaining notes are on the crystal's structure and ground state.", "Few compounds of Pa have been made, so a missing competing phase is likelier than usual."], "values": {"band_gap_eV": 1.72, "gap_type": "indirect", "valence_top_at": "zone-boundary point k = (0.5, 0, 0.5)", "conduction_bottom_at": "Γ", "least_direct_gap_eV": 1.81, "least_direct_gap_at": "zone-boundary point k = (0.5, 0, 0.5)", "band_gap_with_spin_orbit_eV": 1.59, "gap_type_with_spin_orbit": "indirect, but nearly direct", "least_direct_gap_with_spin_orbit_eV": 1.61}, "structure": {"cell": {"a": 7.588, "b": 8.092, "c": 11.046}, "sites": [["Li", "4e", 0, 0.25, 0.6427], ["Pa", "4a", 0, 0, 0], ["Ge", "4c", 0.25, 0.25, 0.25], ["S", "8h", 0, 0.0152, 0.2332], ["S", "8i", 0.2343, 0.25, 0.0061]], "relaxed_in": "r²SCAN", "starting_structure": "a calculated one from the Alexandria database"}, "ground_state": {"method": "r²SCAN", "program": "dft", "energy_above_hull_meV_per_atom": 52, "band_gap_eV": 0.98, "band_gap_with_spin_orbit_eV": 0.81, "magnetic_order": "none"}, "run_times": {"this_property": ["HSE06 single point with band energies, 2 runs (14 atoms): 34 s (16 k-points, bands at 2 k-points) and 85 s (48 k-points, bands at 4 k-points) on 16 vCPUs.", "HSE06+SOC single point with band energies (14 atoms, 16 k-points, bands at 2 k-points): 4.7 min on 16 vCPUs (Intel Xeon).", "Together these used 1.8 vCPU-hours."]}}